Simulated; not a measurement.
{"material": "amorphous Al₀.₈Zn₀.₂O₁.₄ on monolayer WS₂", "family": "amorphous insulators on monolayer channels", "design": {"channel": "WS2", "host": "Al", "guest": "Zn", "share": 0.2, "nitrogen": 0}, "what": "one cell of amorphous Al₀.₈Zn₀.₂O₁.₄", "formula": "Al44Zn11O77", "method": "Quenched from the melt with the learned potential PET-MAD, which also gave the vibrations, and relaxed with its cell in r²SCAN (our DFT code). The gap with vibrations is from one snapshot, so its difference from the gap at rest is noisy. A gap is at Γ. It passes over one filled level for every 20 anions, and up to as many empty ones that are spread over fewer than ten atoms. Our DFT code is version 0.2.0, and VASP is version 6.6.1, in our patched build r10. PET-MAD gives forces in two ways, as the gradient of its energy and by a quicker direct prediction, which needn't agree with it. This cell was quenched with the gradient, and the glasses in the method's own check against measurements with the direct forces. The optical permittivity is from r²SCAN in VASP.", "check_against_measurements": {"summary": "This method failed its check, against 20 barriers for holes by photoemission on MoS₂ and WS₂ of one or more layers. A change of insulator was 1.31 eV off (root mean square), where 0.5 was allowed and predicting no change gives 1.28. The values were 1.0 eV off, and the worst, one each of TiO₂ and ZnO, 2.5 eV. Three changes of channel on silica were 0.95 eV off, against 0.57. Six conduction edges by internal photoemission were from 0.4 eV too low to 1.4 eV too high. These figures are from before hydrogen was tethered to the anions in the melt. The channel's gap, which the barrier for electrons subtracts, is unchecked, as are the density, the permittivity and the bonds.", "properties": {}}, "caveats": ["By our own rule, a cell is partly crystallised if its cations' strongest Bragg peak is over half a perfect crystal's. Glassy ones have 0.15 to 0.4 of it, and some lie between.", "The hybrid's gaps of these glasses can miss those of real films by about 2 eV either way. Silica's is 9.9 eV against a measured 8.9 (Afanas'ev and Stesmans, 2000)."], "quench_ps": 14.4, "partly_crystallised": false, "density_g_cm3": 3.278, "optical_permittivity_zz": 2.773, "gap_ev": {"r2scan": 3.597, "hse06": 4.762, "dielectric_dependent_pbe0": 6.626, "dielectric_dependent_pbe0_with_vibrations": 6.481}, "cations": {"Al": {"anions_around": 4.273, "median_bond_angstrom": 1.781}, "Zn": {"anions_around": 3.909, "median_bond_angstrom": 1.987}}, "largest_force_left_ev_angstrom": 0.022, "structure_from_learned_potential": {"lattice_angstrom": [[11.653, 0.0, 0.0], [0.0, 11.653, 0.0], [0.0, 0.0, 11.653]], "sites_fractional": [["Zn", 0.3724, 0.2217, 0.2431], ["O", 0.1577, 0.9633, 0.3919], ["Al", 0.7583, 0.9184, 0.2298], ["Al", 0.7679, 0.2572, 0.9916], ["O", 0.1226, 0.712, 0.8674], ["O", 0.0282, 0.0042, 0.6025], ["Al", 0.0781, 0.6786, 0.5727], ["O", 0.1512, 0.9485, 0.1412], ["O", 0.5246, 0.6409, 0.0248], ["O", 0.8234, 0.8603, 0.6651], ["Al", 0.0235, 0.5259, 0.3492], ["Zn", 0.1372, 0.8431, 0.7744], ["Al", 0.1662, 0.2839, 0.3146], ["O", 0.8433, 0.0439, 0.2584], ["O", 0.9327, 0.6459, 0.5998], ["O", 0.2325, 0.5708, 0.0421], ["Al", 0.1668, 0.5826, 0.8055], ["Al", 0.4079, 0.5151, 0.7441], ["O", 0.9643, 0.0081, 0.0284], ["O", 0.7875, 0.036, 0.5213], ["Zn", 0.4923, 0.205, 0.7245], ["Al", 0.9235, 0.3481, 0.1822], ["Al", 0.5869, 0.6956, 0.5869], ["O", 0.1524, 0.8051, 0.6129], ["Zn", 0.1747, 0.3827, 0.7035], ["Al", 0.8169, 0.7326, 0.5748], ["Al", 0.3828, 0.5352, 0.5287], ["O", 0.3587, 0.8892, 0.4906], ["O", 0.3047, 0.7897, 0.0312], ["O", 0.85, 0.3151, 0.879], ["Al", 0.1025, 0.3698, 0.9825], ["Al", 0.6962, 0.3434, 0.3403], ["O", 0.9217, 0.8471, 0.2208], ["O", 0.2702, 0.7844, 0.2908], ["Al", 0.5759, 0.3761, 0.8822], ["O", 0.1569, 0.2569, 0.4676], ["O", 0.2429, 0.0451, 0.6128], ["O", 0.4706, 0.1814, 0.3732], ["O", 0.9928, 0.4575, 0.4829], ["Al", 0.2555, 0.4751, 0.1691], ["O", 0.3165, 0.6406, 0.4459], ["O", 0.4418, 0.4428, 0.8711], ["O", 0.6386, 0.3305, 0.4879], ["O", 0.3158, 0.4538, 0.6384], ["O", 0.7336, 0.1117, 0.989], ["Zn", 0.6842, 0.4828, 0.1466], ["Al", 0.84, 0.072, 0.0995], ["Al", 0.2074, 0.9268, 0.5252], ["O", 0.8676, 0.227, 0.1086], ["O", 0.3142, 0.6129, 0.8081], ["Al", 0.8989, 0.2518, 0.7525], ["Al", 0.2569, 0.1922, 0.5741], ["Al", 0.6286, 0.7029, 0.3521], ["O", 0.9171, 0.6155, 0.2839], ["Al", 0.9488, 0.4969, 0.6421], ["Al", 0.6764, 0.9613, 0.9548], ["Al", 0.009, 0.308, 0.5023], ["O", 0.696, 0.9888, 0.7952], ["O", 0.6582, 0.5341, 0.8596], ["Zn", 0.8722, 0.481, 0.9418], ["O", 0.0838, 0.6608, 0.4249], ["Zn", 0.9132, 0.6592, 0.1203], ["O", 0.1352, 0.9941, 0.8367], ["O", 0.7725, 0.2101, 0.6754], ["O", 0.5912, 0.3495, 0.7286], ["Al", 0.1089, 0.0807, 0.7047], ["Al", 0.3938, 0.7792, 0.3903], ["O", 0.9006, 0.5418, 0.794], ["O", 0.5314, 0.9788, 0.0239], ["O", 0.4895, 0.5846, 0.6325], ["Al", 0.6984, 0.337, 0.6261], ["Al", 0.7078, 0.0702, 0.6604], ["O", 0.5732, 0.8343, 0.6531], ["Al", 0.5021, 0.9311, 0.1792], ["Al", 0.0186, 0.8894, 0.1165], ["O", 0.6642, 0.364, 0.0113], ["O", 0.7048, 0.194, 0.3283], ["O", 0.0967, 0.2093, 0.9816], ["O", 0.778, 0.5985, 0.0444], ["O", 0.5172, 0.216, 0.8911], ["O", 0.7867, 0.4568, 0.6336], ["O", 0.9008, 0.8216, 0.4682], ["Zn", 0.293, 0.9511, 0.0429], ["O", 0.7099, 0.6747, 0.4856], ["Al", 0.039, 0.0824, 0.9196], ["O", 0.9819, 0.4266, 0.06], ["Al", 0.6936, 0.837, 0.7515], ["Al", 0.9021, 0.9418, 0.5624], ["O", 0.3657, 0.9822, 0.2102], ["Zn", 0.3849, 0.5732, 0.9614], ["Zn", 0.4167, 0.7043, 0.1362], ["O", 0.2253, 0.353, 0.0711], ["O", 0.5167, 0.7235, 0.4528], ["Al", 0.4889, 0.4844, 0.2911], ["O", 0.8026, 0.4055, 0.2522], ["O", 0.1312, 0.4424, 0.8562], ["Al", 0.4755, 0.1275, 0.006], ["Al", 0.7563, 0.5511, 0.7491], ["O", 0.0368, 0.3597, 0.2829], ["Al", 0.1787, 0.7084, 0.0114], ["Al", 0.2085, 0.6587, 0.343], ["Al", 0.5772, 0.141, 0.2724], ["O", 0.7603, 0.9292, 0.0812], ["O", 0.109, 0.558, 0.6656], ["O", 0.3969, 0.2445, 0.5827], ["O", 0.5724, 0.3648, 0.2569], ["Al", 0.8876, 0.7559, 0.3341], ["O", 0.1777, 0.2212, 0.6995], ["O", 0.0461, 0.7462, 0.0727], ["Al", 0.2184, 0.1983, 0.0736], ["O", 0.5627, 0.0868, 0.6261], ["O", 0.7382, 0.7887, 0.2989], ["O", 0.9097, 0.2229, 0.4394], ["O", 0.2038, 0.1693, 0.2213], ["O", 0.5018, 0.1762, 0.1456], ["Al", 0.8196, 0.1192, 0.3912], ["O", 0.4969, 0.795, 0.2534], ["O", 0.3834, 0.5522, 0.2084], ["O", 0.152, 0.5478, 0.2599], ["Al", 0.2314, 0.9372, 0.2683], ["O", 0.3216, 0.1115, 0.0056], ["O", 0.9836, 0.3384, 0.657], ["Al", 0.4864, 0.2946, 0.4714], ["O", 0.6165, 0.9938, 0.2559], ["Zn", 0.4783, 0.9521, 0.5835], ["O", 0.6776, 0.7992, 0.9014], ["O", 0.4478, 0.4402, 0.4333], ["Al", 0.6566, 0.6557, 0.9579], ["O", 0.2897, 0.3646, 0.2816], ["O", 0.7124, 0.6835, 0.6944], ["O", 0.9786, 0.1321, 0.7907], ["O", 0.6092, 0.5767, 0.2755]]}, "structure_after_r2scan": {"lattice_angstrom": [[11.783, -0.243, 0.071], [-0.243, 11.769, 0.183], [0.071, 0.183, 11.473]], "sites_fractional": [["Zn", 0.3783, 0.2426, 0.2377], ["O", 0.1666, 0.9649, 0.391], ["Al", 0.7317, 0.9304, 0.2393], ["Al", 0.7716, 0.2535, 0.9889], ["O", 0.132, 0.7061, 0.8624], ["O", 0.0149, 0.0176, 0.6002], ["Al", 0.0785, 0.6884, 0.5758], ["O", 0.1542, 0.9501, 0.1357], ["O", 0.5218, 0.6343, 0.0199], ["O", 0.8277, 0.8536, 0.6723], ["Al", 0.0177, 0.5576, 0.3573], ["Zn", 0.1332, 0.8462, 0.7799], ["Al", 0.1686, 0.266, 0.3151], ["O", 0.833, 0.041, 0.2676], ["O", 0.9338, 0.646, 0.5927], ["O", 0.23, 0.5701, 0.0461], ["Al", 0.1715, 0.5797, 0.8001], ["Al", 0.4049, 0.5043, 0.7445], ["O", 0.9611, 0.0081, 0.0302], ["O", 0.7775, 0.0327, 0.5268], ["Zn", 0.4928, 0.2047, 0.724], ["Al", 0.9271, 0.3361, 0.188], ["Al", 0.5877, 0.6932, 0.5918], ["O", 0.1513, 0.8141, 0.6159], ["Zn", 0.1615, 0.376, 0.6997], ["Al", 0.8188, 0.7308, 0.5796], ["Al", 0.3834, 0.5297, 0.5259], ["O", 0.366, 0.8875, 0.4917], ["O", 0.3051, 0.7915, 0.0276], ["O", 0.8588, 0.3162, 0.8776], ["Al", 0.1065, 0.3653, 0.9847], ["Al", 0.6994, 0.3405, 0.3394], ["O", 0.9245, 0.8469, 0.2107], ["O", 0.2728, 0.7875, 0.2923], ["Al", 0.5787, 0.3745, 0.8817], ["O", 0.1532, 0.2515, 0.4712], ["O", 0.2375, 0.0458, 0.6121], ["O", 0.4655, 0.1903, 0.3727], ["O", 0.9913, 0.4619, 0.4734], ["Al", 0.2507, 0.4739, 0.1749], ["O", 0.3255, 0.6376, 0.441], ["O", 0.4431, 0.4338, 0.8738], ["O", 0.639, 0.3311, 0.4865], ["O", 0.3095, 0.449, 0.6375], ["O", 0.7411, 0.1082, 0.9811], ["Zn", 0.6935, 0.4744, 0.1419], ["Al", 0.8393, 0.0678, 0.1006], ["Al", 0.2204, 0.928, 0.5233], ["O", 0.8647, 0.2214, 0.111], ["O", 0.3183, 0.6022, 0.8081], ["Al", 0.9013, 0.2527, 0.7492], ["Al", 0.2558, 0.1937, 0.578], ["Al", 0.6343, 0.6997, 0.3594], ["O", 0.9096, 0.6325, 0.2922], ["Al", 0.9506, 0.4971, 0.6375], ["Al", 0.6754, 0.963, 0.9544], ["Al", 0.0057, 0.3124, 0.4778], ["O", 0.6967, 0.9841, 0.7941], ["O", 0.6588, 0.5279, 0.864], ["Zn", 0.8902, 0.4779, 0.9436], ["O", 0.0932, 0.6743, 0.4263], ["Zn", 0.9044, 0.6768, 0.122], ["O", 0.1248, 0.9941, 0.8371], ["O", 0.7705, 0.212, 0.6788], ["O", 0.5939, 0.3519, 0.7253], ["Al", 0.1016, 0.0809, 0.7018], ["Al", 0.4002, 0.781, 0.3873], ["O", 0.9021, 0.5444, 0.7939], ["O", 0.5302, 0.9828, 0.0211], ["O", 0.4882, 0.5785, 0.6307], ["Al", 0.7021, 0.3372, 0.6246], ["Al", 0.7034, 0.0735, 0.6636], ["O", 0.5772, 0.8283, 0.6587], ["Al", 0.4957, 0.9318, 0.1736], ["Al", 0.0233, 0.8899, 0.1084], ["O", 0.6697, 0.3548, 0.0093], ["O", 0.6961, 0.1925, 0.3266], ["O", 0.1008, 0.2073, 0.9829], ["O", 0.78, 0.5987, 0.045], ["O", 0.5233, 0.2151, 0.8887], ["O", 0.7919, 0.4568, 0.6345], ["O", 0.8982, 0.8291, 0.4702], ["Zn", 0.2933, 0.951, 0.0352], ["O", 0.7107, 0.6714, 0.4915], ["Al", 0.0371, 0.0853, 0.9194], ["O", 0.9896, 0.4181, 0.0651], ["Al", 0.6967, 0.833, 0.7559], ["Al", 0.8951, 0.9452, 0.5654], ["O", 0.3653, 0.9827, 0.2021], ["Zn", 0.3832, 0.5591, 0.9639], ["Zn", 0.4184, 0.7035, 0.1271], ["O", 0.2292, 0.352, 0.0717], ["O", 0.5232, 0.7334, 0.4541], ["Al", 0.4957, 0.4904, 0.2865], ["O", 0.8106, 0.4024, 0.2517], ["O", 0.1289, 0.4404, 0.854], ["Al", 0.4747, 0.1281, 0.0049], ["Al", 0.7589, 0.5464, 0.752], ["O", 0.034, 0.3178, 0.2914], ["Al", 0.1804, 0.706, 0.0097], ["Al", 0.2157, 0.6574, 0.3431], ["Al", 0.5666, 0.1423, 0.2742], ["O", 0.747, 0.9327, 0.0898], ["O", 0.1086, 0.5638, 0.6611], ["O", 0.3969, 0.2453, 0.5867], ["O", 0.5799, 0.3749, 0.2525], ["Al", 0.8816, 0.7724, 0.3338], ["O", 0.1783, 0.2172, 0.7051], ["O", 0.0486, 0.7492, 0.0647], ["Al", 0.2243, 0.196, 0.0697], ["O", 0.5601, 0.0853, 0.6295], ["O", 0.7346, 0.7999, 0.3067], ["O", 0.8845, 0.2335, 0.4493], ["O", 0.2185, 0.1639, 0.2198], ["O", 0.5003, 0.1818, 0.1433], ["Al", 0.8078, 0.1218, 0.3957], ["O", 0.4923, 0.7959, 0.2448], ["O", 0.3835, 0.5488, 0.2071], ["O", 0.1459, 0.5462, 0.2676], ["Al", 0.2336, 0.9368, 0.2643], ["O", 0.3231, 0.113, 0.9974], ["O", 0.9881, 0.3423, 0.6505], ["Al", 0.4871, 0.298, 0.4731], ["O", 0.5994, 0.9974, 0.2627], ["Zn", 0.4868, 0.9445, 0.5866], ["O", 0.68, 0.7965, 0.908], ["O", 0.4515, 0.4406, 0.4308], ["Al", 0.6574, 0.6498, 0.9594], ["O", 0.2825, 0.3646, 0.2867], ["O", 0.7129, 0.6787, 0.7001], ["O", 0.9762, 0.135, 0.7914], ["O", 0.6129, 0.5854, 0.2729]]}, "run_times": ["r²SCAN and HSE06 on the channel in our DFT code, 2 runs (3 to 12 atoms): 22 to 28 s each on 16 vCPUs (AMD EPYC, Intel Xeon).", "melt and quench of the film with PET-MAD, 16 runs (156 atoms): 2,107 to 2,993 s each on 4 vCPUs (AMD EPYC).", "relaxation of the sheet on the film with PET-MAD and D3, 16 runs (192 atoms): 374 to 849 s each on 4 vCPUs (AMD EPYC).", "r²SCAN+rVV10 relaxation of the stack in our DFT code, 16 runs (192 atoms): 47 to 209 s each on 16 vCPUs (AMD EPYC, Intel Xeon).", "melt, quench and vibrations of the glass with PET-MAD, on its energy's gradient, 6 runs (132 atoms): 2,473 to 5,121 s each on 4 vCPUs (AMD EPYC, Intel Xeon).", "r²SCAN relaxation of the glass in our DFT code, 6 runs (132 atoms): 145 to 935 s each on 16 vCPUs (AMD EPYC, Intel Xeon).", "levels of the glass in our DFT code, once with HSE06 and twice with dielectric-dependent PBE0, 6 runs (132 atoms): 199 to 347 s each on 16 vCPUs (AMD EPYC, Intel Xeon)."]}